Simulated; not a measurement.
{"formula": "ThSc3Ru4", "space_group": "R-3m", "property": "plasma frequency and Fermi velocity", "method": {"name": "r²SCAN", "program": "The DFT code and BoltzTraP2 26.3.1", "known_error": "In our tests on 28 metals, its plasma frequencies missed the measured ones by 13% in the median and were mostly too high, most of all in the magnets Fe and FeSn, at 1.7 and 2.6 times the measured."}, "notes": ["BoltzTraP2 interpolated the bands from 396 irreducible k-points. The sums over the Fermi surface are at 300 K, without spin–orbit coupling. The plasma frequency is Drude's, unscreened. All electrons are taken to have one mean free path λ, which isn't calculated. Correlations that make electrons heavier are left out."], "structure": {"cell": {"a": 4.633, "c": 22.715}, "sites": [["Th", "3a", 0, 0, 0], ["Sc", "3b", 0, 0, 0.5], ["Sc", "6c", 0, 0, 0.243], ["Ru", "6c", 0, 0, 0.125], ["Ru", "6c", 0, 0, 0.3758]], "relaxed_in": "r²SCAN", "starting_structure": "a calculated one from the Alexandria database"}, "values": {"plasma_frequency_eV": 3.9, "rms_fermi_velocity_1e5_m_per_s": 5.03, "resistivity_times_mean_free_path_1e-16_ohm_m2": 17.1, "lowest_plasma_frequency_eV": 3.8, "highest_plasma_frequency_eV": 3.94, "resistivity_times_mean_free_path_along_best_axis_1e-16_ohm_m2": 16.8, "resistivity_times_mean_free_path_along_worst_axis_1e-16_ohm_m2": 17.5}, "ground_state": {"method": "r²SCAN", "program": "dft", "energy_above_hull_meV_per_atom": 0, "magnetic_order": "none"}, "notes_on_the_results": {"notes": ["The plasma frequency is 3.94 eV in the ab plane and 3.80 along c, with a root mean square of 3.90. On their own k-mesh, these sums have 0.40 states per eV and atom at the Fermi level.", "The resistivity times λ is 16.8 × 10⁻¹⁶ Ω m² in the ab plane and 17.5 along c, with a harmonic mean of 17.1."]}, "run_times": {"this_property": ["r²SCAN single point with band energies, 2 runs (8 atoms, 392 k-points): 21 s (bands at 58 k-points) and 28 s (bands at 144 k-points) on 4 vCPUs (Intel Xeon).", "r²SCAN single point with band energies, 3 runs (8 atoms, 392 k-points): from 7 s (bands at 396 k-points) to 17 s (bands at 320 k-points) on 16 vCPUs, summing to 40 s.", "BoltzTraP2, band interpolation and Boltzmann transport, 3 runs (8 atoms, 3 bands): from 4 s (58 irreducible k-points) to 4 s (396 irreducible k-points) on 4 vCPUs (Intel Xeon), summing to 12 s.", "Together these used 15 vCPU-minutes."]}}